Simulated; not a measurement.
{"formula": "Y4Ga2O", "space_group": "I4/mmm", "property": "electric field gradients and quadrupole couplings", "method": {"name": "r²SCAN", "program": "dft", "known_error": "In our tests on 74 crystals, 83 quadrupole couplings of various elements lay typically 10% from the measured ones, and within 25% four times in five, though small ones can be far off."}, "notes": ["The gradients are for atoms at rest. Vzz is the tensor's principal value of largest size. A coupling is the size of eQVzz/h, for the isotope's tabulated quadrupole moment Q (Stone, IAEA, INDC(NDS)-0833, 2021). A site's number counts its element's sites in the structure's order."], "caution": "Some of these results are doubtful; see the notes after them.", "values": {"sites": {"Y1": {"Vzz_1e21_V_per_m2": -7.43, "asymmetry": 0.33}, "Y2": {"Vzz_1e21_V_per_m2": 1.68, "asymmetry": 0.0}, "Ga": {"Vzz_1e21_V_per_m2": -3.13, "asymmetry": 0.0, "Vzz_axis": "along c (towards a neighbouring Y)", "isotope": "69Ga", "quadrupole_coupling_size_MHz": 13.0, "highest_NQR_line_MHz": 6.48}, "O": {"Vzz_1e21_V_per_m2": 4.66, "asymmetry": 0.0, "isotope": "17O", "quadrupole_coupling_size_MHz": 2.89, "highest_NQR_line_MHz": 0.866}}}, "structure": {"cell": {"a": 4.533, "c": 15.716}, "sites": [["Y", "4c", 0, 0.5, 0], ["Y", "4e", 0, 0, 0.1748], ["Ga", "4e", 0, 0, 0.3645], ["O", "2a", 0, 0, 0]], "relaxed_in": "r²SCAN", "starting_structure": "a calculated one from the Alexandria database"}, "ground_state": {"method": "r²SCAN", "program": "dft", "energy_above_hull_meV_per_atom": 69, "magnetic_order": "none"}, "notes_on_the_results": {"notes": ["By Löwdin's projections, Ga's p orbital along the axis of Vzz holds 0.98 electrons, and the two across it 0.93 each on average. These counts move charge from anions to cations, so they compare only between sites with like neighbours, and to about 0.03 electron. In our tests an imbalance of under 0.2 electron followed the gradient poorly.", "At Y1, Y2 and O, a coarser mesh of k-points may change the gradient by up to a quarter, or by 0.04 × 10²¹ V/m² where it is small."]}, "run_times": {"this_property": ["r²SCAN single point with electric field gradients (7 atoms, 2,700 k-points): 9 s on 16 vCPUs (AMD EPYC).", "r²SCAN single point with electric field gradients (7 atoms, 1,125 k-points): 20 s on 4 vCPUs (AMD EPYC).", "r²SCAN single point (7 atoms, 576 k-points): 14 s on 4 vCPUs (AMD EPYC).", "Together these used 4.7 vCPU-minutes."]}}